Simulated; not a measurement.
{"formula": "Rb4Ce3BiTe8", "space_group": "R-3m", "property": "electric field gradients and quadrupole couplings", "method": {"name": "r²SCAN+rVV10", "program": "dft", "known_error": "In our tests on 74 crystals, none a known magnet or with a U, 83 quadrupole couplings lay typically 10% from the measured ones, but small ones can be far off, and in four salts with nearly degenerate d orbitals Fe's Mössbauer splittings were mostly 1.6 to 3 times too large."}, "notes": ["The gradients are for atoms at rest. Vzz is the tensor's principal value of largest size. A coupling is the size of eQVzz/h, for the isotope's tabulated quadrupole moment Q (Stone, IAEA, INDC(NDS)-0833, 2021, and for Bi arXiv:2503.19488). A site's number counts its element's sites in the structure's order. The gradients are calculated with harder PAW data than usual, which can change the gradients at elements other than Bi by about a tenth.", "Spin–orbit coupling is left out, which can move the gradients at and beside Ce, Bi and Te. In our tests it moved some heavy elements' by next to nothing, and Bi's in Bi₂Se₃ by over half.", "The gradients are those of the magnetic state, whose order, uneven filling of the orbitals or slight distortion can give a site a gradient or an asymmetry that the structure's symmetry forbids. Where it makes a site's atoms differ, the largest is given. An NQR line leaves out the hyperfine field of that order, which would split it.", "The remaining notes are on the crystal's structure and ground state.", "r²SCAN leaves the 4f electron of trivalent Ce at the Fermi level, which can make an insulator a metal. A partly filled 4f shell has several states in r²SCAN, and a calculation can end in one that is up to 0.1 eV per atom above the lowest.", "With spin–orbit coupling a gap in r²SCAN+rVV10 is usually too narrow, so it needn't be nearer the real one than the gap without.", "r²SCAN+rVV10 can choose the wrong magnetic order, or give one to a crystal that really has none."], "caution": "The crystal's structure or ground state is in some doubt; see the notes after the results.", "values": {"sites": {"Rb1": {"Vzz_1e21_V_per_m2": -2.41, "asymmetry": 0.0, "isotope": "87Rb", "quadrupole_coupling_size_MHz": 7.76, "highest_NQR_line_MHz": 3.88}, "Rb2": {"Vzz_1e21_V_per_m2": -2.94, "asymmetry": 0.09, "isotope": "87Rb", "quadrupole_coupling_size_MHz": 9.48, "highest_NQR_line_MHz": 4.75}, "Ce": {"Vzz_1e21_V_per_m2": null}, "Bi": {"Vzz_1e21_V_per_m2": -8.27, "asymmetry": 0.0, "Vzz_axis": "along c", "isotope": "209Bi", "quadrupole_coupling_size_MHz": 84.4, "highest_NQR_line_MHz": 14.1}, "Te1": {"Vzz_1e21_V_per_m2": 0.44, "asymmetry": 0.0}, "Te2": {"Vzz_1e21_V_per_m2": 24.0, "asymmetry": 0.0}}}, "structure": {"cell": {"a": 9.301, "c": 25.256}, "sites": [["Rb", "3a", 0, 0, 0], ["Rb", "9e", 0.5, 0, 0], ["Ce", "9d", 0.5, 0, 0.5], ["Bi", "3b", 0, 0, 0.5], ["Te", "6c", 0, 0, 0.2362], ["Te", "18h", 0.1648, 0.8352, 0.569]], "relaxed_in": "r²SCAN+rVV10", "starting_structure": "a calculated one from the Alexandria database"}, "ground_state": {"method": "r²SCAN+rVV10", "program": "dft", "energy_above_hull_meV_per_atom": 6, "magnetic_order": "ferromagnetic", "kind_of_order_is_decided_in_this_method": false}, "notes_on_the_results": {"notes": ["In 10²¹ V/m², Vzz comes out as +2.02 (asymmetry 0.28) at Ce. That isn't given as a value, since the f shell may be partly filled, and this calculation can't be relied on for which of its orbitals are filled.", "By Löwdin's projections, Bi's p orbital along the axis of Vzz holds 0.84 electrons, and the two across it 0.80 each on average. These counts move charge from anions to cations, so they compare only between sites with like neighbours, and to about 0.03 electron. In our tests an imbalance of under 0.2 electron followed the gradient poorly.", "The remaining notes are on the crystal's structure and ground state.", "The magnetic order is undecided, since the states that were compared may fill their orbitals differently.", "Beside the open 4f shell of trivalent Ce, the gap in r²SCAN+rVV10 usually opens at the 4f levels, and one of this size was typically a third of HSE06's in our tests."]}, "run_times": {"this_property": ["r²SCAN+rVV10 single point with electric field gradients (16 atoms, 4×4×4 k-mesh, spin-polarised, 800 eV cutoff): 8.8 min on 16 vCPUs (Intel Xeon).", "r²SCAN+rVV10 single point (16 atoms, 4×4×4 k-mesh, spin-polarised): 2.1 min on 16 vCPUs (Intel Xeon).", "Together these used 2.9 vCPU-hours."]}}